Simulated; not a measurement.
{"formula": "Bi2MgPtO6", "space_group": "P2_1/c", "property": "refractive index and optical absorption", "method": {"name": "r²SCAN by independent particles, moved to HSE06's gap, without excitons, local fields, phonons or spin–orbit coupling", "program": "dft", "known_error": "In our tests on 54 crystals with direct gaps over 1.2 eV, it missed the refractive index measured below the gap by 3% on average, while Abbe numbers were about a quarter too high, and absorption near the edge was often only half the measured."}, "notes": ["If p, d or f levels of Bi and Pt form a band edge, spin–orbit coupling mixes them, which can brighten a weak or forbidden transition, though not one that parity forbids, and can shrink the spread between polarisations.", "If this gap lies between the filled and the empty d levels of Pt, excitations within that shell can absorb light far below it.", "The onsets share the error of HSE06's gap. We have no test on such crystals, and in our tests on nine compounds of Pd, Pt or Ir without moments, none an oxide, fluoride or chloride, HSE06 missed the measured gap by 0.3 eV on average, either way.", "Coordinates of k are in the reciprocal axes of the conventional cell.", "The remaining notes are on the crystal's structure and ground state.", "In our tests on compounds of Rh, Ir, Pd, Pt or Au with oxygen or a halogen, the gap in r²SCAN was typically 30 to 50% narrower than HSE06's, which may itself be too wide.", "With spin–orbit coupling a gap in r²SCAN is usually too narrow, so it needn't be nearer the real one than the gap without."], "caution": "Some of these results are doubtful; see the notes after them.", "structure": {"cell": {"a": 5.541, "b": 5.76, "c": 9.509, "beta": 123.99}, "sites": [["Bi", "4e", 0.2332, 0.0658, 0.7281], ["Mg", "2a", 0, 0, 0], ["Pt", "2d", 0.5, 0, 0.5], ["O", "4e", 0.1632, 0.0387, 0.2563], ["O", "4e", 0.2076, 0.6806, 0.0215], ["O", "4e", 0.3447, 0.2259, 0.0615]], "relaxed_in": "r²SCAN", "starting_structure": "a calculated one from the Alexandria database"}, "values": {"refractive_index_at_long_wavelengths": 2.48, "electronic_permittivity": 6.15, "refractive_index_at_589_nm": 2.61, "refractive_index_at_589_nm_by_polarisation": {"along b": 2.54, "perpendicular to the ab plane": 2.55, "along a": 2.73}, "birefringence_at_long_wavelengths": 0.156, "birefringence_at_589_nm": 0.195, "abbe_number": 14, "onset_of_direct_absorption_at_1_per_μm_eV": 3.0, "onset_above_band_gap_eV": 0.27, "onset_of_direct_absorption_at_10_per_μm_eV": 3.35, "direct_absorption_at_589_nm_per_μm": 0, "efficiency_of_an_ideal_solar_cell_0.5_μm_thick_by_direct_absorption_percent": 4.2}, "ground_state": {"method": "r²SCAN", "program": "dft", "energy_above_hull_meV_per_atom": 20, "magnetic_order": "none"}, "notes_on_the_results": {"notes": ["Every transition is moved up by 0.93 eV, which makes the least direct gap 2.90 eV, as in HSE06. The band gap in HSE06 is 2.73 eV, and without phonons nothing is absorbed between the two.", "The transition across r²SCAN's least direct gap, at the zone-boundary point k = (0.5, 0.5, −0.5), is forbidden or nearly so: its Kane energy 2|p|²/m is under 0.01 eV. The first transition at that point whose mean Kane energy is 1 eV or more lies 0.82 eV higher.", "Some polarisation reaches 1 per μm at 2.97 eV, and at 3.08 eV all of them do, a spread of 0.11 eV. The first polarisation lies at 22° from a and the last at 13° from c, 89° apart.", "Up to 10 eV, the mean ε₂, smoothed, has a peak of 9.5 at 6.5 eV.", "Sunlight (AM1.5G) offers 3.7 mA/cm² above the band gap of 2.73 eV, of which a film 500 nm thick on a mirror, with no reflection at its front, absorbs 1.9 by direct transitions. With only the radiative loss of a perfect absorber with that gap, a film's efficiency would be 4.2%.", "Spin–orbit coupling, which is left out, narrows the least direct gap by 0.16 eV, and may move the onsets by as much. The Abbe number would be lower, with the edge so near to blue light."]}, "run_times": {"this_property": ["HSE06 single point with band energies (20 atoms, 36 k-points, bands at 7 k-points): 43 s on 16 vCPUs (AMD EPYC).", "r²SCAN single point with independent-particle optics, 2 runs (20 atoms, 72 k-points): 28 s (1 k-point for the optics, 38 empty bands) and 18 min (67 empty bands) on 4 vCPUs (AMD EPYC).", "Together these used 84 vCPU-minutes."]}}